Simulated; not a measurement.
{"formula": "Sr2CuOsO6", "space_group": "I4/m", "property": "Bader charges", "method": {"name": "r²SCAN+U (U = 3 eV on Cu), with Bader's analysis of the density", "program": "our DFT code", "known_error": "In our tests on over 100 crystals, our DFT code's and VASP's mean charges of an element differed by 0.01 e in the median, and by about 0.3 e at most, in perchlorates, where our DFT code's match a calculation with all the electrons."}, "notes": ["Sites are numbered by element in the order of the structure's list, and are given only where an element's atoms differ by 0.05 e or more.", "A Bader charge is not an oxidation state: in a salt it's usually smaller, and in an alloy it also counts how the atoms share the space.", "Our own script averages the atoms' charges, and gives any maximum of the density on a bond between two like atoms of a non-metal or metalloid to those atoms.", "Electrons between the atoms, as in an electride, count as an atom's unless the density has a maximum there.", "The values leave out spin–orbit coupling.", "The remaining notes are on the crystal's structure and ground state.", "The magnetic orders were compared without spin–orbit coupling, which is strong on Os, and can change which is lowest.", "r²SCAN+U can choose the wrong magnetic order, or give one to a crystal that really has none."], "caution": "The crystal's structure or ground state is in some doubt; see the notes after the results.", "structure": {"cell": {"a": 5.358, "c": 8.568}, "sites": [["Sr", "4d", 0, 0.5, 0.25], ["Cu", "2a", 0, 0, 0], ["Os", "2b", 0, 0, 0.5], ["O", "4e", 0, 0, 0.2738], ["O", "8h", 0.1993, 0.3095, 0]], "relaxed_in": "r²SCAN+U (U = 3 eV on Cu)", "starting_structure": "a calculated one from the Materials Project"}, "values": {"mean_charges_e": {"Sr": 1.64, "Cu": 1.25, "Os": 2.52, "O": -1.17}, "charges_of_unlike_sites_e": {"O1": -1.23, "O2": -1.15}, "mean_basin_volumes_Å3": {"Sr": 15.7, "Cu": 8.8, "Os": 9.8, "O": 12.2}}, "ground_state": {"method": "r²SCAN+U", "program": "our DFT code", "energy_above_hull_meV_per_atom": 12, "magnetic_order": "ferrimagnetic"}, "notes_on_the_results": {"notes": ["The remaining notes are on the crystal's structure and ground state.", "The crystal comes out as a metal with its U, which suits insulators: a U favours moments, and an order of charges or orbitals that would open a gap can be missed."]}, "run_times": {"this_property": ["Our DFT code, r²SCAN+U single point with Bader charges (10 atoms, 784 k-points, spin-polarised): 19 s on 16 vCPUs (AMD EPYC)."]}}